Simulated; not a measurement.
{"formula": "MnPd6Cu", "space_group": "Fm-3m", "property": "altermagnetism and spin splitting", "method": {"name": "r²SCAN", "program": "dft", "known_error": "Its classing of a given order agreed with a second analysis for all 137 antiferromagnets in our tests, so it is as sure as the calculated order and structure."}, "notes": ["These values belong to the calculated collinear order, which may well not be the real one, and another order would have others.", "In the calculated order, spins are opposed in half of the Mn–Mn pairs at 5.48 Å and in all at 7.75 Å. The real crystal's pattern can be another.", "The remaining notes are on the crystal's structure and ground state.", "r²SCAN can give a metal moments that are too large, or that the real one lacks, and can choose the wrong order."], "caution": "The crystal's structure or ground state is in some doubt; see the notes after the results.", "values": {"is_altermagnet": false, "largest_spin_moment_within_a_sphere_μB": 4.2}, "structure": {"cell": {"a": 7.748}, "sites": [["Mn", "4a", 0, 0, 0], ["Pd", "24d", 0, 0.25, 0.25], ["Cu", "4b", 0.5, 0.5, 0.5]], "relaxed_in": "r²SCAN", "starting_structure": "a calculated one, made by putting other elements into a structure from the Materials Project or the Crystallography Open Database and relaxing it with the learned potential PET-OMat"}, "ground_state": {"method": "r²SCAN", "program": "dft", "energy_above_hull_meV_per_atom": 26, "magnetic_order": "antiferromagnetic", "kind_of_order_is_decided_in_this_method": false}, "notes_on_the_results": {"notes": ["It isn't an altermagnet, since a translation takes one spin's atoms to the other's, which makes the two spins' bands the same at every k-point. None of the orders that were searched is one.", "The remaining notes are on the crystal's structure and ground state.", "Another structure of this formula, one from Alexandria in space group P4/mmm, lies 11 meV per atom below the crystal.", "The magnetic order is undecided, since the lowest states are too close to rank with confidence."]}}